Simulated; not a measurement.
{"material": "amorphous SiO₂/largely crystalline HfO₂ with an oxide layer of 50% Gd and 50% Sm, at 3.6×10¹⁴ cations/cm²", "family": "thinner and thicker dipole layers between amorphous silica and largely crystalline hafnia", "design": {"dopant": "Sm", "codopant": "Gd", "share": 50, "cations": 4}, "added_cations_1e14_per_cm2": {"Gd": 1.81, "Sm": 1.81}, "method": "Learned potentials made this structure. NEP89 quenched the two films, and PET-MAD relaxed them, and then, with every mass set to 25 u, melted the middle of the stack at 5000 K, held it at 3200 K for 4.5 ps, cooled it to 1400 K in 9 ps and then to 100 K, and relaxed it. r²SCAN in VASP at 420 eV (PAW, Γ point, dipole correction) then relaxed it for up to 12 steps, towards 0.12 eV/Å. Atoms tagged 0 stayed where the potentials put them, and those tagged 2 moved as one body. A threshold shift is the vacuum step of a blank, which is the same stack with a layer of HfO₂, less this stack's. The learned potential is poor for open 4f shells, so it melted Y in place of Gd, and only the DFT relaxation tells the two apart. There Gd is trivalent, with its 4f electrons held in the core, so their levels are left out of the gap. The learned potential is poor for open 4f shells, so it melted Y in place of Sm, and only the DFT relaxation tells the two apart. There Sm is trivalent, with its 4f electrons held in the core, so their levels are left out of the gap. Our DFT code has no PAW file of Eu, Gd or Yb with 4f in the core, so VASP calculated these cells. The undoped ones are our DFT code's. The blank's layer has as many cations as this one. What HSE06 adds to the blank is taken from a blank with eight. No cell was tested for whether bonds still join the silica to the hafnia.", "check_against_measurements": "At this dose the method failed its check. With La, Al and Y, mean shifts from the blank were 0.165 V off, where predicting no shift gives 0.166, though the three came out in the measured order. From the stack with no layer, which wasn't the check's zero, they were 0.05 V off. The measured values were interpolated or scaled from other doses, and the other elements and quantities are unchecked at this one. Measured with Gd alone, in other stacks: about −0.35 V from a cap of unknown dose, though +0.11 V without the gate's silicon overlayer (Caraveo-Frescas et al., Applied Physics Letters, 2012). No measured shift was compared for Sm.", "limits": "There is no silicon channel, gate metal or fixed charge, and the layer was put at the interface by hand. The potentials have no explicit long-range electrostatics. PET-MAD's energies favour large dipoles more than r²SCAN's do, so it probably exaggerates differences between layers. The slab's free faces can set its gap. The melt's height is fixed by an assumed volume for each oxide, which the added thickness mostly repeats.", "note": "This is one small glass. Its step scatters from glass to glass by 0.6 to 1.2 V, depending on the layer, so only the mean of many is a prediction. A state's shares are of its weight inside VASP's PAW spheres, and another division would give other shares.", "caution": "Some of these results are doubtful; see the notes after them.", "zero_of_the_shifts": "The blank only adds HfO₂ to HfO₂, which should shift nothing, yet its vacuum step lies 0.21 ± 0.05 V from that of the stack with no layer, for an unknown cause. So the zero of these shifts is unsure by about that much, and those from the blank were mostly more negative than the measured ones.", "threshold_shift_of_all_cells_V": {"mean": -0.301, "standard_error": 0.076, "cells": 128, "mean_from_the_stack_with_no_layer": -0.088}, "r2SCAN": {"vacuum_step_hafnia_less_silica_eV": -0.719, "slab_gap_eV": 4.338, "highest_filled_state_shares": {"O": 0.95, "Si": 0.0, "Hf": 0.05, "Sm": 0.0, "Gd": 0.0}, "lowest_empty_state_shares": {"O": 0.13, "Si": 0.0, "Hf": 0.87, "Sm": 0.0, "Gd": 0.0}, "threshold_shift_V": 0.027, "largest_force_left_eV_per_angstrom": 0.062, "dopants": {"Gd": {"effective_coordination_number": 5.54, "oxygen_bond_angstrom": 2.344, "share_of_its_oxygens_on_Si": 0.27, "share_of_its_oxygens_on_Hf": 0.73}, "Sm": {"effective_coordination_number": 4.22, "oxygen_bond_angstrom": 2.278, "share_of_its_oxygens_on_Si": 0.44, "share_of_its_oxygens_on_Hf": 0.67}}, "Si_O_Si_bridges": 42, "oxygens_on_one_Si": 12, "O_O_bonds": 0}, "structure_from_the_learned_potentials": {"cell_angstrom": [10.5, 10.5, 28.0], "elements": "O Si O O Si O O O O O O O Si Si O O Si Si O O Si O O O O O O Si Si O Si Si O Si Si Si O Si O O O Si Si O O O O O Si Si O O Si Si O O O O O O Si O O O O Si O O O O Si O O O O Hf O O Hf O O O O O O O Hf O O O O O O Hf O O O O Hf O O O Hf Hf O O Hf Hf O O O O O O O O Hf O Hf O Hf Hf O Hf O Hf O Hf O Hf Hf O Hf O O Hf O Hf Hf O O Hf O Hf Sm O O O O Sm O Gd Gd O", "tags": "1110101000100111000001001001111110110001010111110001001000010100101100101222221122111122212121221122121111222111111212221222212121112121222112111111111111", "positions_angstrom": [[0.461, 8.511, 12.23], [2.037, 8.103, 12.091], [0.993, 3.962, 12.25], [10.174, 3.996, 5.268], [4.054, 2.181, 10.497], [6.128, 1.006, 5.746], [5.45, 1.528, 10.086], [4.032, 7.667, 8.369], [0.287, 7.834, 7.584], [8.171, 8.088, 7.933], [3.431, 1.253, 11.694], [9.475, 1.37, 5.659], [5.433, 10.312, 6.64], [3.036, 4.0, 9.483], [9.807, 8.498, 9.911], [2.192, 9.474, 17.262], [9.619, 8.668, 8.334], [2.504, 10.096, 6.902], [2.319, 4.42, 5.646], [2.261, 8.677, 6.1], [0.765, 8.012, 6.039], [6.904, 6.801, 10.019], [1.303, 0.606, 6.529], [10.314, 9.224, 5.428], [8.403, 7.706, 11.994], [5.412, 8.695, 6.322], [7.575, 3.194, 5.57], [5.283, 6.775, 16.209], [4.052, 10.227, 11.89], [1.971, 5.044, 10.06], [6.98, 6.908, 11.619], [8.736, 1.232, 11.175], [10.134, 4.025, 9.857], [4.936, 7.294, 7.065], [7.121, 5.511, 14.098], [0.599, 4.772, 10.911], [6.409, 2.52, 7.872], [6.594, 1.3, 8.933], [6.242, 6.45, 7.512], [2.765, 2.364, 9.485], [8.523, 5.543, 8.492], [9.878, 7.734, 11.323], [10.264, 0.127, 6.313], [8.009, 1.231, 9.684], [10.418, 6.212, 11.218], [3.881, 6.051, 16.64], [6.92, 5.532, 12.454], [5.943, 7.973, 12.198], [9.132, 2.937, 5.976], [0.816, 5.0, 5.9], [6.099, 10.469, 8.123], [2.386, 7.901, 10.502], [6.217, 2.586, 6.247], [9.75, 4.507, 8.366], [2.418, 7.017, 13.206], [9.269, 3.171, 7.58], [0.504, 5.069, 7.498], [4.152, 6.164, 6.188], [0.719, 6.55, 5.336], [4.291, 9.547, 10.431], [3.755, 4.588, 6.419], [5.748, 6.102, 14.786], [2.544, 9.824, 8.494], [3.454, 4.271, 7.983], [2.794, 9.472, 12.627], [7.463, 6.754, 8.505], [4.218, 3.818, 10.657], [8.225, 10.382, 11.943], [3.888, 0.28, 6.499], [4.923, 3.544, 5.92], [3.318, 8.708, 9.414], [9.679, 10.195, 7.776], [4.221, 0.832, 19.025], [2.766, 2.466, 20.712], [0.04, 2.458, 20.907], [4.17, 7.708, 21.202], [2.798, 0.71, 22.663], [8.05, 0.71, 22.664], [8.262, 2.456, 18.485], [7.237, 8.686, 14.937], [0.034, 5.955, 20.911], [8.044, 4.209, 22.678], [9.148, 0.665, 19.042], [4.166, 4.236, 19.113], [4.311, 3.012, 16.67], [7.369, 4.002, 14.594], [9.417, 4.205, 21.202], [2.794, 4.207, 22.673], [0.36, 0.703, 22.722], [9.262, 2.572, 16.78], [2.758, 5.952, 20.715], [6.785, 3.915, 18.482], [8.008, 5.953, 20.717], [7.91, 5.753, 18.513], [8.017, 2.469, 20.717], [0.041, 9.453, 20.903], [4.377, 0.292, 16.272], [3.926, 7.681, 19.029], [1.508, 2.458, 22.295], [8.047, 7.706, 22.668], [9.966, 1.618, 14.293], [5.606, 7.713, 22.732], [6.98, 9.447, 13.091], [2.997, 1.825, 15.784], [6.542, 6.611, 17.25], [9.225, 5.901, 16.985], [4.17, 4.209, 21.202], [6.759, 2.461, 22.299], [5.287, 9.457, 20.91], [8.613, 9.643, 16.776], [1.36, 2.329, 16.795], [0.777, 4.871, 15.287], [6.114, 9.362, 18.063], [8.417, 6.412, 14.414], [5.25, 10.388, 12.903], [0.356, 7.706, 22.727], [8.965, 7.647, 15.838], [5.61, 0.709, 22.725], [9.422, 7.704, 21.199], [5.603, 4.209, 22.731], [6.278, 10.128, 16.151], [4.176, 0.711, 21.198], [2.795, 7.706, 22.67], [6.754, 5.958, 22.302], [5.291, 2.462, 20.909], [5.129, 2.592, 18.328], [5.284, 5.961, 20.916], [3.916, 9.524, 18.161], [2.765, 9.456, 20.714], [3.162, 5.821, 18.527], [7.985, 9.495, 18.671], [6.737, 1.367, 17.644], [1.507, 9.453, 22.294], [2.78, 2.799, 14.089], [8.017, 9.456, 20.715], [0.163, 4.212, 16.98], [0.353, 4.205, 22.728], [9.427, 0.705, 21.197], [6.757, 9.458, 22.296], [1.41, 5.185, 18.124], [8.727, 7.677, 18.968], [1.503, 5.953, 22.299], [9.311, 4.21, 18.985], [8.128, 2.29, 14.034], [2.346, 8.798, 15.235], [1.774, 0.354, 14.834], [0.177, 8.426, 15.406], [8.095, 2.434, 12.099], [7.041, 0.747, 14.599], [2.244, 4.883, 13.882], [4.773, 8.354, 16.061], [10.466, 0.624, 16.219], [1.173, 1.621, 12.856], [10.33, 1.277, 11.227]]}, "structure_after_r2SCAN": {"cell_angstrom": [10.5, 10.5, 28.0], "elements": "O Si O O Si O O O O O O O Si Si O O Si Si O O Si O O O O O O Si Si O Si Si O Si Si Si O Si O O O Si Si O O O O O Si Si O O Si Si O O O O O O Si O O O O Si O O O O Si O O O O Hf O O Hf O O O O O O O Hf O O O O O O Hf O O O O Hf O O O Hf Hf O O Hf Hf O O O O O O O O Hf O Hf O Hf Hf O Hf O Hf O Hf O Hf Hf O Hf O O Hf O Hf Hf O O Hf O Hf Sm O O O O Sm O Gd Gd O", "tags": "1110101000100111000001001001111110110001010111110001001000010100101100101222221122111122212121221122121111222111111212221222212121112121222112111111111111", "positions_angstrom": [[0.446, 8.527, 12.218], [2.018, 8.125, 12.043], [1.081, 3.981, 12.253], [10.174, 3.996, 5.268], [4.057, 2.197, 10.488], [6.128, 1.006, 5.746], [5.439, 1.526, 10.07], [4.032, 7.667, 8.369], [0.287, 7.834, 7.584], [8.171, 8.088, 7.933], [3.451, 1.267, 11.681], [9.475, 1.37, 5.659], [5.433, 10.312, 6.64], [3.035, 4.023, 9.485], [9.799, 8.482, 9.908], [2.161, 9.558, 17.225], [9.619, 8.668, 8.334], [2.504, 10.096, 6.902], [2.319, 4.42, 5.646], [2.261, 8.677, 6.1], [0.765, 8.012, 6.039], [6.886, 6.81, 10.003], [1.303, 0.606, 6.529], [10.314, 9.224, 5.428], [8.385, 7.685, 11.986], [5.412, 8.695, 6.322], [7.575, 3.194, 5.57], [5.232, 6.755, 16.099], [4.053, 10.239, 11.865], [1.981, 5.079, 10.046], [6.957, 6.902, 11.601], [8.745, 1.218, 11.169], [10.159, 4.05, 9.86], [4.936, 7.294, 7.065], [7.084, 5.479, 14.04], [0.63, 4.785, 10.931], [6.409, 2.52, 7.872], [6.594, 1.3, 8.933], [6.242, 6.45, 7.512], [2.752, 2.386, 9.494], [8.523, 5.543, 8.492], [9.864, 7.726, 11.324], [10.264, 0.127, 6.313], [8.001, 1.264, 9.686], [10.426, 6.215, 11.231], [3.779, 6.069, 16.476], [6.881, 5.506, 12.399], [5.923, 7.971, 12.176], [9.132, 2.937, 5.976], [0.816, 5.0, 5.9], [6.099, 10.469, 8.123], [2.358, 7.914, 10.463], [6.217, 2.586, 6.247], [9.75, 4.507, 8.366], [2.435, 7.05, 13.149], [9.269, 3.171, 7.58], [0.504, 5.069, 7.498], [4.152, 6.164, 6.188], [0.719, 6.55, 5.336], [4.293, 9.546, 10.414], [3.755, 4.588, 6.419], [5.673, 6.052, 14.684], [2.544, 9.824, 8.494], [3.454, 4.271, 7.983], [2.773, 9.499, 12.575], [7.463, 6.754, 8.505], [4.235, 3.833, 10.638], [8.223, 10.329, 11.853], [3.888, 0.28, 6.499], [4.923, 3.544, 5.92], [3.317, 8.71, 9.403], [9.679, 10.195, 7.776], [4.214, 0.876, 18.919], [2.748, 2.495, 20.562], [0.023, 2.487, 20.757], [4.153, 7.736, 21.052], [2.781, 0.738, 22.513], [8.032, 0.739, 22.514], [8.243, 2.469, 18.348], [7.199, 8.643, 14.851], [0.016, 5.983, 20.761], [8.026, 4.238, 22.528], [9.145, 0.683, 18.888], [4.145, 4.278, 18.974], [4.301, 3.009, 16.59], [7.319, 3.98, 14.552], [9.4, 4.234, 21.053], [2.777, 4.235, 22.523], [0.342, 0.732, 22.572], [9.193, 2.612, 16.617], [2.74, 5.981, 20.565], [6.78, 3.93, 18.376], [7.99, 5.981, 20.567], [7.89, 5.75, 18.389], [7.999, 2.497, 20.567], [0.023, 9.482, 20.754], [4.356, 0.263, 16.208], [3.897, 7.691, 18.899], [1.49, 2.486, 22.145], [8.029, 7.734, 22.518], [9.968, 1.55, 14.265], [5.588, 7.741, 22.582], [6.982, 9.441, 13.03], [2.981, 1.786, 15.771], [6.472, 6.57, 17.157], [9.195, 5.893, 16.882], [4.153, 4.238, 21.052], [6.741, 2.489, 22.149], [5.269, 9.486, 20.761], [8.531, 9.633, 16.663], [1.334, 2.356, 16.75], [0.795, 4.845, 15.211], [6.069, 9.374, 17.97], [8.367, 6.39, 14.374], [5.25, 10.372, 12.884], [0.338, 7.735, 22.577], [8.919, 7.644, 15.775], [5.592, 0.738, 22.575], [9.404, 7.732, 21.05], [5.586, 4.238, 22.581], [6.241, 10.079, 16.057], [4.158, 0.739, 21.049], [2.777, 7.734, 22.52], [6.736, 5.987, 22.153], [5.274, 2.49, 20.76], [5.133, 2.628, 18.243], [5.266, 5.989, 20.766], [3.881, 9.568, 18.115], [2.747, 9.485, 20.564], [3.12, 5.846, 18.419], [7.942, 9.523, 18.551], [6.715, 1.372, 17.58], [1.489, 9.482, 22.145], [2.86, 2.73, 14.08], [7.999, 9.485, 20.565], [0.15, 4.206, 16.886], [0.335, 4.233, 22.579], [9.41, 0.734, 21.047], [6.739, 9.486, 22.147], [1.377, 5.23, 18.008], [8.687, 7.704, 18.808], [1.485, 5.982, 22.149], [9.298, 4.215, 18.854], [8.147, 2.269, 14.101], [2.381, 8.756, 15.139], [1.774, 0.358, 14.797], [0.123, 8.431, 15.375], [8.127, 2.377, 12.167], [7.055, 0.703, 14.546], [2.5, 4.909, 13.991], [4.771, 8.338, 15.953], [10.476, 0.552, 16.216], [1.175, 1.65, 12.832], [10.336, 1.266, 11.173]]}, "notes_on_the_results": {"known_limit": "Where our DFT code holds a lanthanide's 4f shell in the core, it uses pslibrary's PAW files with an added f projector. That projector was set by agreement with VASP, so a repeat in VASP isn't wholly independent. "}, "run_times": ["melt and quench of 2 cells with the learned potential PET-MAD, 64 runs (154 atoms): 2,703 to 4,880 s each on 4 vCPUs (AMD EPYC).", "r²SCAN relaxation in VASP, 128 runs (154 atoms): 825 to 3,685 s each on 16 vCPUs (AMD EPYC, Intel Xeon).", "HSE06 single point in VASP, 4 runs (154 atoms): 1,452 to 1,565 s each on 16 vCPUs (AMD EPYC)."]}